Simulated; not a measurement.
{"formula": "ZnGa6Sn", "space_group": "P4/mmm", "property": "Bader charges", "method": {"name": "r²SCAN, with Bader's analysis of the density", "program": "our DFT code", "known_error": "In our tests on over 100 crystals, our DFT code's and VASP's mean charges of an element differed by 0.01 e in the median, and by about 0.3 e at most, in perchlorates, where our DFT code's match a calculation with all the electrons."}, "notes": ["Sites are numbered by element in the order of the structure's list, and are given only where an element's atoms differ by 0.05 e or more.", "A Bader charge is not an oxidation state: in a salt it's usually smaller, and in an alloy it also counts how the atoms share the space.", "Our own script averages the atoms' charges, and gives any maximum of the density on a bond between two like atoms of a non-metal or metalloid to those atoms.", "Electrons between the atoms, as in an electride, count as an atom's unless the density has a maximum there.", "The values leave out spin–orbit coupling.", "The remaining notes are on the crystal's structure and ground state.", "r²SCAN puts grey tin, the reference for Sn, about 0.1 eV per atom too far below white tin, the metal (against the real difference in Mehl et al., arXiv:2010.07168). So a metal's formation energy can be about 0.1 eV too high for each Sn atom, as our fit to measured intermetallics also finds, with a wide scatter. That changes its energy above the hull only where elemental Sn is a competing phase."], "caution": "The crystal's structure or ground state is in some doubt; see the notes after the results.", "values": {"mean_charges_e": {"Zn": 0.09, "Ga": -0.03, "Sn": 0.08}, "charges_of_unlike_sites_e": {"Ga1": -0.06, "Ga2": 0.0, "Ga3": -0.03}, "mean_basin_volumes_Å3": {"Zn": 15.6, "Ga": 18.5, "Sn": 23.5}}, "structure": {"cell": {"a": 4.193, "c": 8.542}, "sites": [["Zn", "1a", 0, 0, 0], ["Ga", "1c", 0.5, 0.5, 0], ["Ga", "1d", 0.5, 0.5, 0.5], ["Ga", "4i", 0, 0.5, 0.227], ["Sn", "1b", 0, 0, 0.5]], "relaxed_in": "r²SCAN", "starting_structure": "a calculated one from the Alexandria database"}, "ground_state": {"method": "r²SCAN", "program": "our DFT code", "energy_above_hull_meV_per_atom": 171, "magnetic_order": "none"}, "notes_on_the_results": {"notes": ["The remaining notes are on the crystal's structure and ground state.", "Started from a learned potential's guess instead, DFT relaxes the crystal into another form, with space group P4/mmm and 18.79 Å³ per atom, which is 4 meV per atom lower."]}, "run_times": {"this_property": ["Our DFT code, r²SCAN single point with Bader charges (8 atoms, 576 k-points): 32 s on 4 vCPUs (Intel Xeon)."]}}